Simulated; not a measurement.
{"formula": "BiCu3Co4O12", "space_group": "Im-3", "property": "electric field gradients and quadrupole couplings", "method": {"name": "r²SCAN+U (U = 3 eV on Cu and 2.3 eV on Co)", "program": "dft", "known_error": "In our tests on 74 crystals, none a known magnet or with a U, 83 quadrupole couplings lay typically 10% from the measured ones, but small ones can be far off, and in four salts with nearly degenerate d orbitals Fe's Mössbauer splittings were mostly 1.6 to 3 times too large."}, "notes": ["The gradients are for atoms at rest. Vzz is the tensor's principal value of largest size. A coupling is the size of eQVzz/h, for the isotope's tabulated quadrupole moment Q (Stone, IAEA, INDC(NDS)-0833, 2021).", "Spin–orbit coupling is left out, which can move the gradients at and beside Bi. In our tests it moved some heavy elements' by next to nothing, and Bi's in Bi₂Se₃ by over half.", "The remaining notes are on the crystal's structure and ground state.", "r²SCAN+U puts Cu's and Ag's filled d levels too high, so such a compound's gap is typically 0.8 to 1.5 eV too narrow, and can close."], "caution": "Some of these results are doubtful; see the notes after them.", "structure": {"cell": {"a": 7.158}, "sites": [["Bi", "2a", 0, 0, 0], ["Cu", "6b", 0, 0.5, 0.5], ["Co", "8c", 0.25, 0.25, 0.25], ["O", "24g", 0, 0.1757, 0.3095]], "relaxed_in": "r²SCAN+U (U = 3 eV on Cu and 2.3 eV on Co)", "starting_structure": "a calculated one from the Alexandria database"}, "values": {"sites": {"Bi": {"Vzz_1e21_V_per_m2": null}, "Cu": {"Vzz_1e21_V_per_m2": -13.7, "asymmetry": 0.16, "Vzz_axis": "along ⟨100⟩", "isotope": "63Cu", "quadrupole_coupling_size_MHz": 72.8, "highest_NQR_line_MHz": 36.5}, "Co": {"Vzz_1e21_V_per_m2": -1.21, "asymmetry": 0.84, "isotope": "59Co", "quadrupole_coupling_size_MHz": 12.3, "highest_NQR_line_MHz": 2.44}, "O": {"Vzz_1e21_V_per_m2": -12.8, "asymmetry": 0.12, "isotope": "17O", "quadrupole_coupling_size_MHz": 7.91, "highest_NQR_line_MHz": 2.36}}}, "ground_state": {"method": "r²SCAN+U", "program": "dft", "energy_above_hull_meV_per_atom": 61, "magnetic_order": "none"}, "notes_on_the_results": {"notes": ["In 10²¹ V/m², Vzz comes out as +0.49 (asymmetry 0.43) at Bi. That isn't given as a value, since this run lacks the harder PAW data that we use for that element.", "By Löwdin's projections, Cu's d orbitals hold 9.20 electrons, and dxy + dx²−y² − (dxz + dyz)/2 − dz² is −0.70, with z along the axis of Vzz. These counts move charge from anions to cations, so they compare only between sites with like neighbours, and to about 0.03 electron. A positive imbalance makes Vzz more positive, but uneven p orbitals, which aren't counted, often outweigh it.", "Where the asymmetry is near 1, Vzz's sign and axis say little.", "The remaining notes are on the crystal's structure and ground state.", "It has no moments but a trace, of 0.06 μB. Its two spins still fill differently shaped orbitals. That is a mixture of low and high spin, which this method can give near a spin crossover, and which may not be real."]}, "run_times": {"this_property": ["r²SCAN+U single point with electric field gradients (20 atoms, 6×6×6 k-mesh, spin-polarised): 69 s on 16 vCPUs (AMD EPYC).", "r²SCAN+U single point (20 atoms, 6×6×6 k-mesh, spin-polarised): 74 s on 16 vCPUs (AMD EPYC).", "Together these used 38 vCPU-minutes."]}}